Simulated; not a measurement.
{"formula": "CsGeBr3", "space_group": "Pm-3m", "property": "surface energy and band edges", "of": {"face": "(1 1 1)", "termination": "half a plane of Ge, with CsBr3 at 1.59 Å beneath it as cut"}, "method": {"name": "r²SCAN+rVV10 on a slab, with HSE06 for the band edges that are marked so", "program": "dft", "known_error": "In our tests on ten faces, ionisation energies were on average 0.4 eV off in HSE06 and 0.8 in r²SCAN, and up to 1.1 and 1.7 too low (MgO), and seven faces' affinities 0.3 and 0.4 eV off on average, and up to 0.9 and 1.2; the surface energy is untested."}, "notes": ["The cut leaves half of one plane on each side, and a face that ends in a whole plane can have very different values.", "The cut breaks 11.5 Cs–Br (3.88 Å) and 5.7 Ge–Br (2.75 Å) bonds per nm², for the two new faces together.", "The slab is bare and stoichiometric. A learned potential (PET-OMat) chose its cut and starting positions, from which r²SCAN+rVV10 relaxed it, with its middle held. A reconstruction may have been missed.", "The remaining notes are on the crystal's structure and ground state.", "A real form can lie above another if it is made at high pressure or temperature. DFT can also misrank two forms, as r²SCAN puts rutile above anatase, and hcp Co above bcc."], "caution": "Some of these results are doubtful; see the notes after them.", "structure": {"cell": {"a": 5.493}, "sites": [["Cs", "1a", 0, 0, 0], ["Ge", "1b", 0.5, 0.5, 0.5], ["Br", "3c", 0, 0.5, 0.5]], "relaxed_in": "r²SCAN+rVV10", "starting_structure": "a calculated one from the Materials Project", "slab": {"atoms": 70, "thickness_A": 22.2, "surface_cell": {"a": 7.77, "b": 13.46, "gamma": 90.0}}}, "values": {"surface_energy_J_per_m2": null, "ionisation_energy_eV": 4.04, "electron_affinity_eV": 3.48, "ionisation_energy_hse06_eV": 4.16, "electron_affinity_hse06_eV": 3.3, "gap_at_face_eV": 0.55, "tensile_surface_stress_averaged_over_directions_N_per_m": -0.2, "outer_atoms_move_out_from_slab_middle_A": {"Ge": 0.15}}, "ground_state": {"method": "r²SCAN+rVV10", "program": "dft", "energy_above_hull_meV_per_atom": 8, "magnetic_order": "none"}, "notes_on_the_results": {"notes": ["Relaxed in a learned potential, the crystal would itself distort in this face's cell. That may have lowered the surface energy by up to 0.05 J/m², so it isn't given as a value. The slab's free planes may have distorted too, so its other values are less sure.", "The remaining notes are on the crystal's structure and ground state.", "The crystal lies 8 meV per atom above another structure of this formula, one from the Materials Project in space group R3m.", "At its size, the gap in r²SCAN+rVV10 is typically 20 to 40% too narrow, by our tests, and can be under half the real one."]}, "run_times": {"this_property": ["The learned potential PET-OMat, first guess at the structure, which DFT may not use (5 atoms): 8 s on 4 vCPUs (AMD EPYC).", "The learned potential PET-OMat, screening and relaxations of candidate slabs, 4 runs (at most 128 atoms): from 47 s (1 face) to 2.4 min (7 faces) on 16 vCPUs, summing to 5.7 min.", "r²SCAN+rVV10 relaxation in a fixed cell, 12 runs (cell with vacuum): from 22 s (50 atoms, 6 k-points, 5 steps) to 3.6 min (90 atoms, 6 k-points, 7 steps) on 16 vCPUs, summing to 15 min.", "r²SCAN+rVV10 single point, 22 runs: from 8 s (5 atoms, 304 k-points) to 3.5 min (90 atoms, 6 k-points, cell with vacuum) on 16 vCPUs, summing to 17 min.", "r²SCAN+rVV10 single point, 2 runs (10 atoms): 10 s (120 k-points) and 37 s (132 k-points) on 4 vCPUs.", "r²SCAN+rVV10 single point with band energies, 6 runs (cell with vacuum): from 72 s (70 atoms, 12 k-points, bands at 14 k-points) to 3.8 min (90 atoms, 8 k-points, bands at 10 k-points) on 16 vCPUs, summing to 16 min.", "r²SCAN+rVV10 single point with band energies, 2 runs (5 atoms, bands at 1 k-point): 6 s (5×5×5 k-mesh) and 8 s (108 k-points) on 4 vCPUs (Intel Xeon).", "HSE06 single point with band energies (5 atoms, 5×5×5 k-mesh, bands at 1 k-point): 13 s on 16 vCPUs (AMD EPYC).", "HSE06 single point, 5 runs (cell with vacuum): from 92 s (60 atoms, 2 k-points) to 13 min (50 atoms, 6 k-points) on 16 vCPUs, summing to 23 min.", "Together these used 21 vCPU-hours.", "These runs were for 6 cuts of its faces together."]}}